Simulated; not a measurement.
{"formula": "Ag2PdF4", "space_group": "P2_1/c", "property": "refractive index and optical absorption", "method": {"name": "r²SCAN by independent particles, moved to HSE06's gap, without excitons, local fields, phonons or spin–orbit coupling", "program": "dft", "known_error": "In our tests on 54 crystals with direct gaps over 1.2 eV, it missed the refractive index measured below the gap by 3% on average, while Abbe numbers were about a quarter too high, and absorption near the edge was often only half the measured."}, "notes": ["If this gap lies between the filled and the empty d levels of Pd, excitations within that shell can absorb light far below it.", "The onsets share the error of HSE06's gap. We have no test on such crystals, and in our tests on nine compounds of Pd, Pt or Ir without moments, none an oxide, fluoride or chloride, HSE06 missed the measured gap by 0.3 eV on average, either way.", "The remaining notes are on the crystal's structure and ground state.", "r²SCAN puts Cu's and Ag's filled d levels too high, so such a compound's gap is typically 1 to 2 eV too narrow, and can close."], "caution": "Some of these results are doubtful; see the notes after them.", "structure": {"cell": {"a": 3.824, "b": 8.827, "c": 5.962, "beta": 95.3}, "sites": [["Ag", "4e", 0.3219, 0.1667, 0.6586], ["Pd", "2a", 0, 0, 0], ["F", "4e", 0.2007, 0.706, 0.5221], ["F", "4e", 0.2775, 0.0505, 0.2858]], "relaxed_in": "r²SCAN", "starting_structure": "a guess, made by putting other elements into another crystal's structure, and relaxing or resizing it with learned potentials"}, "values": {"refractive_index_at_long_wavelengths": 1.91, "electronic_permittivity": 3.65, "refractive_index_at_589_nm": 1.98, "refractive_index_at_589_nm_by_polarisation": {"at 9° from a": 1.9, "along b": 1.98, "nearly perpendicular to the ab plane": 2.06}, "birefringence_at_long_wavelengths": 0.126, "birefringence_at_589_nm": 0.154, "abbe_number": 16, "onset_of_direct_absorption_at_1_per_μm_eV": 3.25, "onset_above_band_gap_eV": 0.38, "onset_of_direct_absorption_at_10_per_μm_eV": 3.95, "direct_absorption_at_589_nm_per_μm": 0, "efficiency_of_an_ideal_solar_cell_0.5_μm_thick_by_direct_absorption_percent": 2.4}, "ground_state": {"method": "r²SCAN", "program": "dft", "energy_above_hull_meV_per_atom": 0, "magnetic_order": "none"}, "notes_on_the_results": {"notes": ["Every transition is moved up by 1.58 eV, which makes the least direct gap 3.01 eV, as in HSE06. The band gap in HSE06 is 2.87 eV, and without phonons nothing is absorbed between the two.", "The transition across r²SCAN's least direct gap, at Γ, is forbidden or nearly so: its Kane energy 2|p|²/m is under 0.01 eV. No transition at that point up to 3.0 eV higher has a mean Kane energy of 1 eV.", "Some polarisation reaches 1 per μm at 3.23 eV, and at 3.40 eV all of them do, a spread of 0.17 eV. The first polarisation lies along b and the last at 40° from a, 90° apart.", "Up to 10 eV, the mean ε₂, smoothed by 0.1 eV, has peaks of 3.6 at 4.4 eV, 4.1 at 7.5 eV and 3.6 at 8.4 eV.", "Sunlight (AM1.5G) offers 2.6 mA/cm² above the band gap of 2.87 eV, of which a film 500 nm thick on a mirror, with no reflection at its front, absorbs 1.0 by direct transitions. With only the radiative loss of a perfect absorber with that gap, a film's efficiency would be 2.4%. That is as uncertain as the absorption near the edge.", "The shift exceeds the gap that it corrects, so the strength of the absorption near the edge is uncertain.", "The remaining notes are on the crystal's structure and ground state.", "The crystal's relaxation began in space group P-1 with 14 atoms in the primitive cell, and ended within 0.03 Å of the higher symmetry of space group P2_1/c.", "Learned potentials relaxed some other structures of this formula and put them higher, and DFT didn't calculate them, so one may still be lower."]}, "run_times": {"this_property": ["HSE06 single point with band energies (14 atoms, 84 k-points, bands at 6 k-points): 31 s on 16 vCPUs (AMD EPYC).", "r²SCAN single point with independent-particle optics (14 atoms, 96 k-points, 48-point k-mesh for the optics, 137 bands, k·p interpolation between the k-points): 76 s on 4 vCPUs (AMD EPYC).", "r²SCAN single point with independent-particle optics (14 atoms, 96 k-points, 1 k-point for the optics, 29 empty bands): 27 s on 4 vCPUs (AMD EPYC).", "Together these used 15 vCPU-minutes."]}}